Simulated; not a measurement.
{"formula": "La2ZrZn", "space_group": "P4mm", "property": "Bader charges", "method": {"name": "r²SCAN, with Bader's analysis of the density", "program": "our DFT code", "known_error": "In our tests on over 100 crystals, our DFT code's and VASP's mean charges of an element differed by 0.01 e in the median, and by about 0.3 e at most, in perchlorates, where our DFT code's match a calculation with all the electrons."}, "notes": ["Sites are numbered by element in the order of the structure's list, and are given only where an element's atoms differ by 0.05 e or more.", "A Bader charge is not an oxidation state: in a salt it's usually smaller, and in an alloy it also counts how the atoms share the space.", "Our own script averages the atoms' charges, and gives any maximum of the density on a bond between two like atoms of a non-metal or metalloid to those atoms.", "Electrons between the atoms, as in an electride, count as an atom's unless the density has a maximum there."], "caution": "The crystal's structure or ground state is in some doubt; see the notes after the results.", "structure": {"cell": {"a": 3.558, "c": 8.585}, "sites": [["La", "1a", 0, 0, 0], ["La", "1b", 0.5, 0.5, 0.3234], ["Zr", "1a", 0, 0, 0.5978], ["Zn", "1b", 0.5, 0.5, 0.7569]], "relaxed_in": "r²SCAN", "starting_structure": "a calculated one from the Alexandria database"}, "values": {"mean_charges_e": {"La": 0.42, "Zr": 0.42, "Zn": -1.25}, "charges_of_unlike_sites_e": {"La1": 0.57, "La2": 0.26}, "mean_basin_volumes_Å3": {"La": 30.3, "Zr": 23.8, "Zn": 24.3}}, "ground_state": {"method": "r²SCAN", "program": "our DFT code", "energy_above_hull_meV_per_atom": 106, "magnetic_order": "antiferromagnetic"}, "notes_on_the_results": {"notes": ["The remaining notes are on the crystal's structure and ground state.", "DFT often gives a metal weak moments that the real one lacks, so this one's may not be real."]}, "run_times": {"this_property": ["Our DFT code, r²SCAN single point with Bader charges, 2 runs (8 atoms, 1,014 k-points, spin-polarised): 51 to 67 s each on 16 vCPUs (AMD EPYC)."]}}